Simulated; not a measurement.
{"formula": "FeTiNbO6", "space_group": "P4_2nm", "property": "relaxed structure and formation energy", "method": {"name": "r²SCAN+U (U = 2.5 eV on Fe and 1.4 eV on Ti)", "program": "dft", "known_error": "On oxides and halides with a U in our tests, it missed measured formation enthalpies by 0.03 eV per atom and volumes by 1% on average. Its competing phases and elements may have used any of our builds. Put on one zero, their energies agreed within 0.13 meV per atom in nine of ten, but about one magnetic run in fifty ended in another state."}, "notes": ["A learned potential took the relaxation's first steps, and DFT finished it. No distortion of lower symmetry was looked for, except any that an order of spins or orbitals brings, so the crystal may be unstable against one.", "The hull is built from a list of measured and predicted phases of these elements, in the same method. Most of those were relaxed by a learned potential and then loosely by DFT, which in a few left the potential's cell as it was.", "The energies of the metals with a U, and of O₂, F₂ and Cl₂, each have a shift that is fitted to measured formation enthalpies.", "A label such as O1 counts that element's sites, in the structure's order.", "The formation energy is relative to Fe's fitted energy, Ti's fitted energy, bcc Nb and O₂'s fitted energy.", "Our list of phases has no other structure of this formula, so none was compared.", "The relaxed crystal is itself among the listed phases, one from the Materials Project.", "Its gap is called direct or indirect in the zone of the magnetic cell, which is twice as large as the crystal's primitive cell and folds its bands.", "In our tests on oxides, the gap in r²SCAN with a U missed measured ones by 0.5 eV on average, and was about as often too wide as too narrow.", "r²SCAN+U can choose the wrong magnetic order, or give one to a crystal that really has none."], "values": {"formation_energy_eV_per_atom": -2.727, "energy_above_hull_meV_per_atom": 23, "band_gap_eV": 2.34, "gap_is_direct": false, "least_direct_gap_eV": 2.36, "density_g_per_cm3": 4.95, "volume_Å3_per_atom": 10.9, "magnetic_order": "antiferromagnetic", "kind_of_order_is_decided_in_this_method": true, "net_moment_μB_per_formula_unit": 0.0, "dimensions_of_bonding": 3, "is_polar": true, "nearest_neighbours_Å": {"Ti–O": 1.96, "Nb–O": 1.97, "Fe–O": 2.01}, "neighbours": {"Fe": "6 O (2 at 2.01, 2 at 2.02 and 2 at 2.04 Å) [FeO₆ octahedron, angles 80 to 99°]", "Ti": "6 O (4 at 1.96 and 2 at 1.97 Å) [TiO₆ octahedron, angles 81 to 98°]", "Nb": "6 O (2 at 1.97, 2 at 1.99 and 2 at 2.00 Å) [NbO₆ octahedron, angles 79 to 98°]", "O1": "1 Ti at 1.96 Å, 1 Nb at 1.99 Å and 1 Fe at 2.02 Å", "O2": "1 Ti at 1.96 Å, 1 Nb at 2.00 Å and 1 Fe at 2.01 Å", "O3": "1 Ti at 1.97 Å, 1 Nb at 1.97 Å and 1 Fe at 2.04 Å"}, "shortest_distances_of_other_pairs_Å": {"Fe–Ti": 3.0, "Fe–Nb": 3.02, "Ti–Nb": 3.02}, "lowest_mixture_of_other_formulas": [{"formula": "FeNbO4", "space_group": "P2/c", "share_of_atoms": 0.667, "formation_energy_eV_per_atom": -2.474, "structure_is_from": "the Materials Project"}, {"formula": "TiO2", "space_group": "I4_1/amd", "share_of_atoms": 0.333, "formation_energy_eV_per_atom": -3.301, "structure_is_from": "the Materials Project"}], "energy_above_that_mixture_meV_per_atom": 23}, "structure": {"cell": {"a": 4.657, "c": 9.05}, "sites": [["Fe", "2a", 0, 0, 0], ["Ti", "2a", 0, 0, 0.3319], ["Nb", "2a", 0, 0, 0.6661], ["O", "4c", 0.1928, 0.1928, 0.4973], ["O", "4c", 0.1966, 0.1966, 0.1695], ["O", "4c", 0.2003, 0.2003, 0.8284]], "relaxed_in": "r²SCAN+U (U = 2.5 eV on Fe and 1.4 eV on Ti)", "before_relaxation": {"source": "a calculated one from the Materials Project", "space_group": "P4_2nm", "cell": {"a": 4.722, "c": 9.108}, "sites": [["Fe", "2a", 0, 0, 0], ["Ti", "2a", 0, 0, 0.3315], ["Nb", "2a", 0, 0, 0.666], ["O", "4c", 0.193, 0.193, 0.4959], ["O", "4c", 0.1954, 0.1954, 0.1695], ["O", "4c", 0.2007, 0.2007, 0.8289]]}}, "notes_on_the_results": {"notes": ["Through its 6 O, Fe shares edges with 1 Ti and 1 Nb, and corners with 4 Ti and 4 Nb. Through its 6 O, Ti shares edges with 1 Fe and 1 Nb, and corners with 4 Fe and 4 Nb. Through its 6 O, Nb shares edges with 1 Fe and 1 Ti, and corners with 4 Fe and 4 Ti.", "The TiO₂ in the mixture lies 8 meV per atom below its usual form, which is in space group P4_2/mnm (COD 9001681).", "Occupations of the d shells' natural orbitals, out of 1 for each spin, with U = 2.5 eV on Fe and 1.4 eV on Ti: Fe, majority 1.00 × 2, 0.99 × 2, 0.98 and minority 0.27, 0.24, 0.09 × 2, 0.07; Ti, 0.30, 0.29, 0.16 × 2, 0.13 in both spins."]}, "run_times": {"relaxation_and_ground_state": ["The learned potential PET-OMat, first guess at the structure, which DFT may not use (18 atoms): 8 s on 4 vCPUs (Intel Xeon).", "r²SCAN+U single point, 10 runs: from 10 s (18 atoms, 64 k-points, spin-polarised, light settings) to 67 s (36 atoms, 32 k-points, spin-polarised, light settings) on 4 vCPUs, summing to 4.6 min.", "r²SCAN+U single point, 4 runs (36 atoms, spin-polarised): from 17 s (32 k-points, light settings) to 44 s (96 k-points) on 16 vCPUs (AMD EPYC), summing to 1.9 min.", "r²SCAN+U relaxation, 2 runs (18 atoms, spin-polarised): 29 s (75 k-points, 7 steps) and 55 s (100 k-points, 8 steps) on 4 vCPUs.", "r²SCAN+U search for the lowest filling of the orbitals (18 atoms, 18 k-points, spin-polarised, light settings): 16 s on 4 vCPUs (Intel Xeon 6975P-C).", "r²SCAN+U single point with band energies, 2 runs (36 atoms, 96 k-points, spin-polarised): 40 s (bands at 26 k-points) and 3.4 min (bands at 71 k-points) on 16 vCPUs.", "r²SCAN+U single point with band energies (36 atoms, 96 k-points, bands at 30 k-points, spin-polarised): 5 s on one H100 GPU.", "Together these used 2.0 vCPU-hours and 5 s of an H100."]}}